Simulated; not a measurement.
{"formula": "ZnGa2TeO6", "space_group": "C2/c", "property": "effective masses", "method": {"name": "r²SCAN without spin–orbit coupling or phonons, as the bare bands' conductivity masses, averaged over each edge's carriers at 300 K", "program": "The DFT code and BoltzTraP2 26.3.1", "known_error": "We have no test on bands as narrow as its holes', whose masses depend strongly on the functional, and whose real carriers often hop as small polarons, while in our tests the electrons' masses of 12 semiconductors were 8% off HSE06's."}, "notes": ["A carrier's mass is the harmonic mean over directions.", "The distance to the next band is the least at one k-point, among the states within 0.1 eV of the edge.", "Spin–orbit coupling on its heavy atoms can change the masses markedly.", "Coordinates of k are in the reciprocal axes of the conventional cell.", "The remaining notes are on the crystal's structure and ground state.", "The gap in r²SCAN is typically 20 to 30% too narrow, by our tests."], "values": {"electron_mass_mₑ": 0.79, "electron_masses_by_direction_mₑ": {"at 4° from c": 0.54, "along b": 0.58, "at 4° from the normal to the bc plane": 4.3}, "electron_density_of_states_mass_mₑ": 1.3, "effective_density_of_conduction_states_at_300_K_per_cm3": 3.9e+19, "conduction_bottom_at": "zone-boundary point k = (1, 0, 0)", "distance_to_the_next_conduction_band_eV": 1.24, "hole_mass_mₑ": 3.9, "hole_masses_by_direction_mₑ": {"at 21° from [101]": 2.5, "along b": 5.3, "at 13° from [10−1]": 5.5}, "hole_density_of_states_mass_mₑ": 8.5, "effective_density_of_valence_states_at_300_K_per_cm3": 6.2e+20, "valence_top_at": "near k = (0.75, 0.21, 0.18)", "distance_to_the_next_valence_band_eV": 0.0}, "structure": {"cell": {"a": 10.358, "b": 8.612, "c": 5.555, "beta": 103.03}, "sites": [["Zn", "4e", 0, 0.0953, 0.25], ["Ga", "8f", 0.211, 0.4021, 0.2617], ["Te", "4e", 0, 0.7188, 0.25], ["O", "8f", 0.1011, 0.1081, 0.6454], ["O", "8f", 0.1172, 0.235, 0.1015], ["O", "8f", 0.1638, 0.4317, 0.5545]], "relaxed_in": "r²SCAN", "starting_structure": "a calculated one from the Alexandria database"}, "ground_state": {"method": "r²SCAN", "program": "dft", "energy_above_hull_meV_per_atom": 72, "magnetic_order": "none"}, "run_times": {"this_property": ["r²SCAN single point with band energies, 5 runs (20 atoms, 48 k-points): from 10 s (bands at 67 k-points) to 19 s (bands at 320 k-points) on 16 vCPUs (AMD EPYC), summing to 83 s.", "r²SCAN single point with band energies (20 atoms, 48 k-points, bands at 1 k-point): 11 s on 4 vCPUs (AMD EPYC).", "BoltzTraP2, band interpolation and Boltzmann transport (20 atoms, 3 bands, 580 irreducible k-points): 7 s on 4 vCPUs (Intel Xeon).", "Together these used 23 vCPU-minutes."]}}